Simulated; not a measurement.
{"formula": "V2Ir9Pt", "space_group": "P4/mmm", "property": "relaxed structure and formation energy", "method": {"name": "r²SCAN", "program": "dft", "known_error": "On alloys and other crystals with few anions or none in our tests, it missed measured formation enthalpies by 0.05 eV per atom and volumes by 1.5% on average. Its competing phases and elements may have used any of our builds. Put on one zero, their energies agreed within 0.13 meV per atom in nine of ten, but about one magnetic run in fifty ended in another state."}, "notes": ["A learned potential took the relaxation's first steps, and DFT finished it. No distortion of lower symmetry was looked for, except any that an order of spins or orbitals brings, so the crystal may be unstable against one.", "The values with spin–orbit coupling rest on a further run, with no atom moved. All the others leave it out.", "The hull is built from a list of measured and predicted phases of these elements, in the same method. Most of those were relaxed by a learned potential and then loosely by DFT, which in a few left the potential's cell as it was.", "In our tests the cohesive energies of 22 transition metals missed by 0.4 eV per atom on average, and a compound carries its elements' errors in proportion.", "The states at the Fermi level are averaged over about 0.1 eV.", "A label such as Ir1 counts that element's sites, in the structure's order.", "The formation energy is relative to bcc V, fcc Ir and fcc Pt.", "Our list of phases has no other structure of this formula, so none was compared."], "values": {"formation_energy_eV_per_atom": -0.34, "energy_above_hull_meV_per_atom": 34, "cohesive_energy_eV_per_atom": 6.93, "band_gap_eV": 0.0, "states_at_fermi_level_per_eV_per_atom": 0.76, "unenhanced_sommerfeld_coefficient_mJ_per_K2_per_mol_of_atoms": 1.78, "density_g_per_cm3": 19.98, "volume_Å3_per_atom": 14.04, "magnetic_order": "none", "formation_energy_with_spin_orbit_eV_per_atom": -0.34, "band_gap_with_spin_orbit_eV": 0.0, "states_at_fermi_level_with_spin_orbit_per_eV_per_atom": 0.79, "dimensions_of_bonding": 3, "is_polar": false, "nearest_neighbours_Å": {"V–Ir": 2.63, "Ir–Ir": 2.67, "Ir–Pt": 2.71}, "neighbours": {"V": "12 Ir (4 at 2.63, 4 at 2.71 and 4 at 2.73 Å) [cuboctahedron]", "Ir1": "4 Pt at 2.71 Å and 8 Ir at 2.77 Å [cuboctahedron]", "Ir2": "8 Ir (4 at 2.69 and 4 at 2.71 Å) and 4 V at 2.73 Å [cuboctahedron]", "Ir3": "8 Ir (4 at 2.67 and 4 at 2.69 Å) and 4 V at 2.71 Å [cuboctahedron]", "Ir4": "2 V at 2.63 Å, 8 Ir (2 at 2.67, 4 at 2.71 and 2 at 2.77 Å) and 2 Pt at 2.77 Å [cuboctahedron]", "Pt": "12 Ir (4 at 2.71 and 8 at 2.77 Å) [cuboctahedron]"}, "shortest_distances_of_other_pairs_Å": {"V–Pt": 3.81, "V–V": 3.83, "Pt–Pt": 3.83}, "lowest_mixture_of_other_formulas": [{"formula": "VIr3", "space_group": "P6_3/mmc", "share_of_atoms": 0.625, "formation_energy_eV_per_atom": -0.554, "structure_is_from": "the Materials Project"}, {"formula": "Ir", "share_of_atoms": 0.281}, {"formula": "VPt8", "space_group": "I4/mmm", "share_of_atoms": 0.094, "formation_energy_eV_per_atom": -0.294, "structure_is_from": "the Materials Project"}], "energy_above_that_mixture_meV_per_atom": 34}, "structure": {"cell": {"a": 3.827, "c": 11.502}, "sites": [["V", "2g", 0, 0, 0.3311], ["Ir", "1c", 0.5, 0.5, 0], ["Ir", "2e", 0, 0.5, 0.5], ["Ir", "2h", 0.5, 0.5, 0.336], ["Ir", "4i", 0, 0.5, 0.1741], ["Pt", "1a", 0, 0, 0]], "relaxed_in": "r²SCAN", "before_relaxation": {"source": "a calculated one from the Alexandria database", "space_group": "P4/mmm", "cell": {"a": 3.858, "c": 11.582}, "sites": [["V", "2g", 0, 0, 0.3315], ["Ir", "1c", 0.5, 0.5, 0], ["Ir", "2e", 0, 0.5, 0.5], ["Ir", "2h", 0.5, 0.5, 0.3356], ["Ir", "4i", 0, 0.5, 0.174], ["Pt", "1a", 0, 0, 0]]}}, "notes_on_the_results": {"notes": ["The VIr₃ in the mixture lies 19 meV per atom below a measured form, which is in space group Pm-3m (COD 1538096).", "No lower state came from starting with parallel or opposed spins."]}, "run_times": {"relaxation_and_ground_state": ["The learned potential PET-OMat, first guess at the structure, which DFT may not use (12 atoms): 6 s on 4 vCPUs (AMD EPYC).", "r²SCAN single point, 19 runs (12 atoms): from 6 s (196 k-points, light settings) to 47 s (243 k-points, spin-polarised, light settings) on 4 vCPUs (Intel Xeon), summing to 6.3 min.", "r²SCAN single point, 4 runs (24 atoms, spin-polarised, light settings): from 13 s (100 k-points) to 23 s (128 k-points) on 16 vCPUs (Intel Xeon), summing to 73 s.", "r²SCAN relaxation (12 atoms, 256 k-points, 4 steps): 9 s on 16 vCPUs (Intel Xeon).", "r²SCAN single point with band energies (12 atoms, 256 k-points, bands at 126 k-points): 14 s on 16 vCPUs (Intel Xeon).", "r²SCAN single point with density of states (12 atoms, 128 k-points, 1,024-point k-mesh for the density of states): 23 s on 4 vCPUs (Intel Xeon).", "r²SCAN+SOC single point with density of states (12 atoms, 128 k-points, 1,024-point k-mesh for the density of states): 29 s on 16 vCPUs (Intel Xeon).", "Together these used 61 vCPU-minutes."]}}